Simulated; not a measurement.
{"formula": "Ca2AuAs", "space_group": "Fm-3m", "property": "large polarons", "method": {"name": "r²SCAN, by Fröhlich's model and Feynman's solution of it, from the band masses, the Born charges and the vibrations at Γ", "program": "dft", "known_error": "In our tests on six simple semiconductors and halides, the electrons' coupling lay within 20% of the value that follows from measurements in five (listed by Devreese, arXiv:cond-mat/0004497) and was half of it in CuCl (whose measured phonon we took from memory), and holes, edges of d or f bands and compounds of Pb, Bi or Po weren't tested."}, "notes": ["Spin–orbit coupling is left out. Where an edge is made of the levels of Au or As, other than s levels, it can change that carrier's mass severalfold, and the other values change with the mass.", "Masses are in electron masses, at the polar phonons' energy from each band edge, and α is the Fröhlich coupling. The model leaves out short-range forces, which can trap a carrier whatever its α.", "Here k is in the reciprocal vectors of the cell that is given.", "The remaining notes are on the crystal's structure and ground state.", "The ground state's two gaps alone don't show whether spin–orbit coupling has inverted the bands.", "With spin–orbit coupling a gap in r²SCAN is usually too narrow, unless the bands are inverted, so it needn't be nearer the real one than the gap without."], "caution": "Some of these results are doubtful; see the notes after them.", "values": {"electron_frohlich_coupling": 0.218, "electron_polaron_binding_meV": 4.8, "electron_polaron_mass_m_e": 0.17, "hole_frohlich_coupling": 0.142, "hole_polaron_binding_meV": 3.1, "hole_polaron_mass_m_e": 0.1, "mean_longitudinal_polar_phonon_meV": 22}, "structure": {"cell": {"a": 7.224}, "sites": [["Ca", "8c", 0.25, 0.25, 0.25], ["Au", "4a", 0, 0, 0], ["As", "4b", 0.5, 0.5, 0.5]], "relaxed_in": "r²SCAN", "starting_structure": "a calculated one from the Open Quantum Materials Database"}, "ground_state": {"method": "r²SCAN", "program": "dft", "energy_above_hull_meV_per_atom": 57, "magnetic_order": "none"}, "notes_on_the_results": {"notes": ["ε∞ is 27.37 and ε₀ is 49.6, and 1/ε∞ − 1/ε₀, as a mean over directions, is 0.0164. The longitudinal polar modes that screen most lie at about 24 meV.", "Electrons, at a point near k = (0.41, 0.02, 0.01): the conductivity mass is 0.16, and α uses ⟨√m⟩² = 0.28. Summed over the polar modes, α is 0.22, and with a mean phonon of 22 meV the length √(ħ/2mω) is 24.7 Å. The polaron is bound by 4.8 meV, and its mass is 0.17. With the band's anisotropy, the coupling is taken to add to the polaron's mass as α = 0.37 would in a round band. By direction and band, the masses run from about 0.055 to 1.1 or more, so one mass stands for them only roughly. Another valley at L, 0.08 eV further from the gap, is left out.", "Holes, at L: the conductivity mass is 0.099, and α uses ⟨√m⟩² = 0.12. Summed over the polar modes, α is 0.14, and with a mean phonon of 22 meV the length √(ħ/2mω) is 37.9 Å. The polaron is bound by 3.1 meV, and its mass is 0.10. With the band's anisotropy, the coupling is taken to add to the polaron's mass as α = 0.18 would in a round band. By direction and band, the masses run from about 0.066 to 0.69 or more, so one mass stands for them only roughly.", "With so narrow a calculated gap, ε∞ and a light band's mass can be far off, and the polarons' values with them.", "Spin–orbit coupling more than halves the gap in r²SCAN, so these values, which leave it out, may be far off.", "The remaining notes are on the crystal's structure and ground state.", "In r²SCAN, a gap as narrow as this crystal's is often half the real one, or less."]}, "run_times": {"this_property": ["r²SCAN DFPT Γ-point phonons, permittivity and Born charges with their ground state (4 atoms, 432 k-points, 2,000-point k-mesh for the density and further k-points of its own for the field's response): 2.7 min on 4 vCPUs (Intel Xeon).", "r²SCAN single point with band energies, 5 runs (4 atoms, 5×5×5 k-mesh): from 5 s (bands at 3 k-points) to 20 s (bands at 393 k-points) on 4 vCPUs (Intel Xeon), summing to 43 s.", "Together these used 14 vCPU-minutes."]}}